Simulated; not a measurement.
{"formula": "Sr2CrHfO6", "space_group": "I4/m", "property": "effective masses", "method": {"name": "r²SCAN+U without spin–orbit coupling or phonons, as the bare bands' conductivity masses, averaged over each edge's carriers at 300 K", "program": "The DFT code and BoltzTraP2 26.3.1"}, "notes": ["A carrier's mass is the harmonic mean over directions.", "The distance to the next band is the least at one k-point, among the states within 0.1 eV of the edge.", "The moments are held in their order, which a real crystal may have lost at 300 K. Another order, even of nearly the same energy, can halve or double a heavy mass.", "Values are capped at 50 mₑ. A heavier mass is only rough, and the interpolation's noise can make it far too light.", "These masses can depend strongly on the U, and with the same U two codes differed by a quarter in one of our tests. Real carriers in such a crystal may hop as small polarons, which are left out.", "The remaining notes are on the crystal's structure and ground state.", "r²SCAN+U can choose the wrong magnetic order, or give one to a crystal that really has none.", "With a U, an order of the d orbitals can distort a crystal far more than it really does."], "caution": "Some of these results are doubtful; see the notes after them.", "values": {"electron_mass_mₑ": 0.76, "electron_masses_by_direction_mₑ": {"in the ab plane": 0.51, "along c": "over 50"}, "electron_density_of_states_mass_mₑ": 1.8, "effective_density_of_conduction_states_at_300_K_per_cm3": 6.1e+19, "distance_to_the_next_conduction_band_of_its_spin_eV": 1.47, "hole_mass_mₑ": 4.3, "hole_masses_by_direction_mₑ": {"in the ab plane": 5.8, "along c": 2.8}, "hole_density_of_states_mass_mₑ": 6.9, "effective_density_of_valence_states_at_300_K_per_cm3": 4.5e+20, "distance_to_the_next_valence_band_of_its_spin_eV": 0.0}, "structure": {"cell": {"a": 5.54, "c": 8.068}, "sites": [["Sr", "4d", 0, 0.5, 0.25], ["Cr", "2a", 0, 0, 0], ["Hf", "2b", 0, 0, 0.5], ["O", "4e", 0, 0, 0.245], ["O", "8h", 0.2045, 0.2735, 0]], "relaxed_in": "r²SCAN+U (U = 1 eV on Cr)", "starting_structure": "a calculated one from the Materials Project"}, "ground_state": {"method": "r²SCAN+U", "program": "dft", "energy_above_hull_meV_per_atom": 27, "magnetic_order": "antiferromagnetic"}, "notes_on_the_results": {"notes": ["Electrons: 0.51 mₑ in the ab plane and 3900 along c, with a harmonic mean of 0.76. Their density-of-states mass, with all bands and valleys, is 1.81 mₑ. At the edge's own wavevector, the next band of its spin lies 1.50 eV higher. Among the states within 0.1 eV of the edge, that vertical distance falls to about 1.47 eV.", "Two bands of one spin meet at the valence top, to within 5 meV.", "The gap of these bands, 0.44 eV, is well under HSE06's, 1.95, but HSE06 can overstate the gaps of such compounds, so either may be the nearer.", "The real crystal may be a metal, without these band edges.", "The magnetic cell is twice as large as the crystal's primitive cell. That folds the bands, so the next band can be the same one, brought from another wavevector.", "The remaining notes are on the crystal's structure and ground state.", "The crystal's relaxation began in space group Fm-3m with 10 atoms in the primitive cell, and didn't keep that symmetry.", "Against the structure on which the magnetic orders were first compared, the lowest one's relaxation strains the crystal by up to 1.5% and shifts atoms by up to 0.20 Å.", "In our tests on oxides of tetravalent or pentavalent Cr, so narrow a gap in r²SCAN with a U was typically a quarter of HSE06's. So it may be several times too narrow, though the only one that we could set against measurement was too wide."], "on_the_method": {"known_error": "We have no test on magnets or on bands as narrow as its holes', whose masses depend strongly on the functional and the U, and whose real carriers often hop as small polarons."}}, "run_times": {"this_property": ["r²SCAN+U single point with band energies, 5 runs (20 atoms, 192 k-points, spin-polarised): from 39 s (bands at 110 k-points) to 1.9 min (bands at 320 k-points) on 16 vCPUs, summing to 7.5 min.", "BoltzTraP2, band interpolation and Boltzmann transport (20 atoms, 10 bands, 635 irreducible k-points): 11 s on 4 vCPUs (Intel Xeon).", "Together these used 2.0 vCPU-hours."]}}